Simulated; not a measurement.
{"material": "TaIr₃ on GaN(10-10)", "family": "contacts to nitride semiconductors", "design": {"semiconductor": "GaN", "face": "(10-10)", "contact": "TaIr3"}, "name": "TaIr₃ on GaN(10-10)", "semiconductor": "GaN", "semiconductor_face": "(10-10)", "contact": "TaIr3", "contact_structure": "relaxed from COD 1538001", "contact_space_group": "Pm-3m", "spin": "none, so any magnetic order is left out", "terminating_element": null, "segregated_element": null, "method": "Periodic cells of alternating semiconductor and contact, each with two interfaces and its own orientation of the contact, which takes the strain. The learned potential PET-MAD chose each cell's endings and arrangement. Our DFT code then relaxed all but the semiconductor's middle in r²SCAN (PAW, 480 eV). A barrier joins r²SCAN's Fermi level to the bulk's HSE06 band edges through the electrostatic potential in that middle, with spin–orbit coupling in the valence edge. It and the interface energy are means of the cell's two interfaces. The interface energy is against the bulk semiconductor and the strained contact, whose strain energy is the learned potential's, at the chemical potentials given, which are in the middle of any range that is left free, and against the pure element for any added atoms. That with no reservoir has each cell at the potentials that favour it least, of those that the two crystals allow. A relaxation has settled once its forces are under 0.12 eV/Å and the next step promises under 0.03 eV, or once they are under 0.35 eV/Å and two steps have gained under 0.03 eV.", "check_against_measurements": {"summary": "This method failed its comparison with measurements on such contacts. Against published electron barriers of 13 contacts on GaN and AlN, it was 1.16 eV off (root mean square), though studies of n-type and p-type layers differ by more than that among themselves. Within one study, the difference between two contacts was 1.00 eV off, which is worse than the 0.42 eV of predicting none. AlGaN₂, BN, most compounds and interface energies are unchecked. That comparison came before the search was made to favour stoichiometric faces, and a rerun of most of its cases was still worse than predicting none. The calculated gaps of GaN and AlN are 3.15 and 5.61 eV, against a measured 3.43 (Liu et al., MRS Proceedings) and 6.02 (Physical Review B 82, 075208, 2010). So these values are this method's, and aren't known to be a real contact's.", "properties": {}}, "notes": ["with one cell, the barrier is that of the arrangement found, and another search could give a different one", "every interface is clean and at 0 K; the search lets the outer 3 to 4 Å of each crystal mix, which for a reactive metal can take up most or all of the contact, as that may be only 11 Å thick", "the search is short and can miss the lowest arrangement, and the barriers have no image lowering or band bending", "the k-mesh is shifted to leave out the zone's centre, so states at a band's very edge aren't sampled; a negative barrier means that the Fermi level lies in the band, and its size is rough", "VASP supplied the band edges' small steps from the k-mesh to the true extrema, and the spin–orbit shift", "in choosing the cells, any more or less N than a stoichiometric face has was priced at whichever end of the semiconductor's range of chemical potentials favours it least"], "electron_barrier_eV": 0.92, "hole_barrier_eV": 2.23, "hse06_band_gap_eV": 3.15, "interface_energy_J_per_m2": 2.43, "interface_energy_with_no_reservoir_J_per_m2": 2.7, "values_are": "means over the cells", "cells_without_a_result": 0, "barrier_standard_error_eV": 0.27, "barrier_standard_error_is": "from the 0.27 eV by which such a contact's cells usually scatter", "chemical_potentials_against_the_elements_eV": {"Ga": -0.65, "N": -0.65, "Ta": -1.5, "Ir": -0.5}, "cells": [{"contact_face": "(111)", "contact_strains_percent": [0.2, -5.8], "area_angstrom2": 49.7, "formula": "Ga47Ir34N46Ta12", "electron_barrier_eV": 0.92, "hole_barrier_eV": 2.23, "interface_energy_J_per_m2": 2.43, "rough_electron_barriers_at_the_semiconductors_upper_and_lower_faces_from_the_field_in_its_middle_eV": [1.02, 0.82], "k_mesh": [6, 4, 1], "largest_force_eV_per_angstrom": 0.054, "relaxation_settled": true, "thickest_mixed_layer_angstrom": 0.0, "contact_atoms": 46, "contact_atoms_over_3.6_angstrom_from_the_semiconductors": 32, "structure_from_the_learned_potential": {"lattice_angstrom": [[0.0, 5.194, 0.0], [-9.565, 0.0, 0.0], [2.351, 1.329, 35.586]], "species": ["Ta", "Ta", "Ir", "Ir", "Ir", "Ir", "Ir", "Ir", "Ir", "Ir", "Ir", "Ir", "Ir", "Ta", "Ir", "Ta", "N", "Ga", "Ga", "Ga", "N", "Ga", "Ga", "N", "N", "N", "N", "N", "Ga", "Ga", "Ga", "Ga", "N", "Ga", "N", "Ga", "N", "Ga", "N", "Ga", "N", "Ga", "N", "Ga", "N", "Ga", "N", "Ga", "N", "Ga", "N", "Ga", "N", "Ga", "N", "Ga", "N", "Ga", "N", "Ga", "N", "Ga", "N", "Ga", "N", "Ga", "N", "Ga", "N", "Ga", "N", "Ga", "N", "Ga", "N", "Ga", "N", "Ga", "N", "Ga", "Ga", "Ga", "N", "N", "N", "N", "Ga", "N", "Ga", "Ga", "N", "Ga", "Ga", "N", "N", "N", "Ga", "N", "Ga", "Ga", "N", "Ga", "N", "Ga", "N", "N", "N", "Ga", "Ga", "Ta", "Ta", "Ir", "Ir", "Ir", "Ir", "Ir", "Ir", "Ir", "Ir", "Ta", "Ta", "Ir", "Ir", "Ir", "Ir", "Ir", "Ir", "Ta", "Ta", "Ir", "Ir", "Ir", "Ir", "Ir", "Ir", "Ta", "Ta", "Ir", "Ir"], "cartesian_positions_angstrom": [[-7.968, 0.324, -12.915], [-3.273, 2.93, -12.886], [-3.203, 0.325, -12.886], [-5.646, 1.631, -12.881], [-0.816, 1.614, -12.878], [-0.832, 4.237, -12.904], [-7.971, 2.924, -12.872], [-5.623, 4.214, -12.802], [-1.646, 2.947, -10.746], [-4.138, 1.613, -10.695], [-8.736, 4.243, -10.657], [-8.707, 1.621, -10.656], [-4.083, 4.26, -10.572], [-1.657, 0.344, -10.468], [-6.401, 0.347, -10.398], [-6.384, 2.981, -9.612], [-0.062, 0.349, -9.172], [-0.174, 2.842, -8.863], [-3.147, 2.723, -8.841], [-6.378, 0.118, -7.752], [-6.38, 3.173, -7.602], [-3.21, 5.227, -7.422], [-9.532, 5.235, -7.262], [-9.573, 3.278, -7.096], [-3.181, 3.306, -7.082], [-4.837, 0.639, -6.549], [-7.882, 0.638, -6.498], [-1.614, 0.659, -6.437], [-7.896, 2.585, -6.443], [-4.847, 2.588, -6.448], [-1.608, 2.588, -6.269], [-4.798, 0.005, -4.647], [-4.809, 3.233, -4.625], [-1.602, 0.004, -4.566], [-1.593, 3.264, -4.508], [-7.946, 0.003, -4.618], [-7.949, 3.235, -4.624], [-6.377, 2.599, -3.682], [-6.377, 0.642, -3.682], [-3.188, 2.599, -3.682], [-3.188, 0.642, -3.682], [0.0, 2.599, -3.682], [0.0, 0.642, -3.682], [-3.188, 0.002, -1.841], [-3.188, 3.239, -1.841], [0.0, 0.002, -1.841], [0.0, 3.239, -1.841], [-6.377, 0.002, -1.841], [-6.377, 3.239, -1.841], [-4.783, 2.599, -0.92], [-4.783, 0.642, -0.92], [-1.594, 2.599, -0.92], [-1.594, 0.642, -0.92], [-7.971, 2.599, -0.92], [-7.971, 0.642, -0.92], [-1.594, 0.002, 0.92], [-1.594, 3.239, 0.92], [-7.971, 0.002, 0.92], [-7.971, 3.239, 0.92], [-4.783, 0.002, 0.92], [-4.783, 3.239, 0.92], [-3.188, 2.599, 1.841], [-3.188, 0.642, 1.841], [0.0, 2.599, 1.841], [0.0, 0.642, 1.841], [-6.377, 2.599, 1.841], [-6.377, 0.642, 1.841], [0.0, 0.002, 3.682], [0.0, 3.239, 3.682], [-6.377, 0.002, 3.682], [-6.377, 3.239, 3.682], [-3.188, 0.002, 3.682], [-3.188, 3.239, 3.682], [-1.596, 2.599, 4.591], [-1.598, 0.644, 4.601], [-7.97, 2.598, 4.592], [-7.971, 0.642, 4.606], [-4.78, 2.599, 4.589], [-4.78, 0.644, 4.6], [-4.77, 5.199, 6.431], [-1.609, 5.2, 6.433], [-7.971, 5.196, 6.44], [-4.772, 3.244, 6.433], [-1.605, 3.244, 6.437], [-7.966, 3.239, 6.441], [-0.016, 0.646, 7.348], [-0.008, 2.6, 7.325], [-6.363, 0.643, 7.35], [-6.359, 2.598, 7.331], [-3.192, 2.602, 7.358], [-3.191, 0.645, 7.388], [-0.058, 5.193, 9.172], [-6.327, 5.185, 9.171], [-0.008, 3.244, 9.175], [-6.341, 3.235, 9.181], [-3.198, 3.256, 9.211], [-3.188, 5.208, 9.238], [-7.974, 0.638, 9.977], [-7.956, 2.582, 10.006], [-1.603, 2.626, 10.078], [-1.608, 0.656, 10.156], [-4.765, 2.603, 10.149], [-4.779, 0.646, 10.178], [-8.023, 5.241, 11.754], [-7.933, 3.181, 11.845], [-4.818, 3.288, 11.973], [-1.506, 2.768, 12.011], [-4.709, 0.145, 12.094], [-1.721, 0.706, 12.164], [-9.455, 2.77, 13.134], [-6.379, 3.276, 13.173], [-4.089, 2.036, 13.658], [-2.23, 3.952, 13.679], [-6.659, 0.681, 13.737], [-9.321, 0.248, 13.774], [-7.915, 2.894, 15.55], [-3.117, 0.339, 15.744], [-5.577, 4.223, 15.793], [-0.748, 1.641, 15.892], [-0.773, 4.216, 15.909], [-5.473, 1.633, 15.914], [-3.11, 2.922, 15.938], [-7.923, 0.292, 16.002], [-1.614, 0.349, 18.142], [-6.376, 2.959, 18.116], [-8.756, 4.248, 18.205], [-3.971, 1.66, 18.19], [-8.788, 1.673, 18.076], [-4.002, 4.268, 18.035], [-1.601, 2.945, 18.214], [-6.376, 0.352, 18.195], [-0.026, 2.951, 20.457], [-4.804, 0.353, 20.431], [-7.206, 1.658, 20.393], [-2.444, 4.253, 20.407], [-7.187, 4.25, 20.487], [-2.436, 1.649, 20.537], [-0.031, 0.359, 20.396], [-4.82, 2.958, 20.386]]}, "structure_relaxed_in_r2scan": {"lattice_angstrom": [[0.0, 5.194, 0.0], [-9.565, 0.0, 0.0], [2.344, 1.295, 35.576]], "species": ["Ta", "Ta", "Ir", "Ir", "Ir", "Ir", "Ir", "Ir", "Ir", "Ir", "Ir", "Ir", "Ir", "Ta", "Ir", "Ta", "N", "Ga", "Ga", "Ga", "N", "Ga", "Ga", "N", "N", "N", "N", "N", "Ga", "Ga", "Ga", "Ga", "N", "Ga", "N", "Ga", "N", "Ga", "N", "Ga", "N", "Ga", "N", "Ga", "N", "Ga", "N", "Ga", "N", "Ga", "N", "Ga", "N", "Ga", "N", "Ga", "N", "Ga", "N", "Ga", "N", "Ga", "N", "Ga", "N", "Ga", "N", "Ga", "N", "Ga", "N", "Ga", "N", "Ga", "N", "Ga", "N", "Ga", "N", "Ga", "Ga", "Ga", "N", "N", "N", "N", "Ga", "N", "Ga", "Ga", "N", "Ga", "Ga", "N", "N", "N", "Ga", "N", "Ga", "Ga", "N", "Ga", "N", "Ga", "N", "N", "N", "Ga", "Ga", "Ta", "Ta", "Ir", "Ir", "Ir", "Ir", "Ir", "Ir", "Ir", "Ir", "Ta", "Ta", "Ir", "Ir", "Ir", "Ir", "Ir", "Ir", "Ta", "Ta", "Ir", "Ir", "Ir", "Ir", "Ir", "Ir", "Ta", "Ta", "Ir", "Ir"], "cartesian_positions_angstrom": [[-7.966, 0.338, -12.889], [-3.27, 2.943, -12.833], [-3.204, 0.338, -12.894], [-5.633, 1.646, -12.88], [-0.811, 1.63, -12.876], [-0.824, 4.245, -12.889], [-7.978, 2.938, -12.886], [-5.619, 4.234, -12.827], [-1.629, 2.947, -10.736], [-4.143, 1.628, -10.686], [-8.741, 4.263, -10.644], [-8.695, 1.628, -10.649], [-4.061, 4.268, -10.571], [-1.619, 0.346, -10.506], [-6.391, 0.331, -10.357], [-6.386, 2.958, -9.585], [-0.06, 0.361, -9.165], [-0.158, 2.841, -8.855], [-3.114, 2.715, -8.842], [-6.376, 0.117, -7.762], [-6.381, 3.171, -7.588], [-3.22, 5.246, -7.476], [-9.542, 5.242, -7.265], [-9.573, 3.29, -7.085], [-3.182, 3.315, -7.084], [-4.838, 0.641, -6.539], [-7.892, 0.642, -6.495], [-1.617, 0.67, -6.433], [-7.9, 2.584, -6.439], [-4.84, 2.588, -6.445], [-1.612, 2.598, -6.27], [-4.798, 0.007, -4.66], [-4.809, 3.238, -4.614], [-1.605, 0.008, -4.584], [-1.593, 3.265, -4.498], [-7.944, 0.004, -4.629], [-7.948, 3.238, -4.612], [-6.377, 2.599, -3.682], [-6.377, 0.642, -3.682], [-3.188, 2.599, -3.682], [-3.188, 0.642, -3.682], [0.0, 2.599, -3.682], [0.0, 0.642, -3.682], [-3.188, 0.002, -1.841], [-3.188, 3.239, -1.841], [0.0, 0.002, -1.841], [0.0, 3.239, -1.841], [-6.377, 0.002, -1.841], [-6.377, 3.239, -1.841], [-4.783, 2.599, -0.92], [-4.783, 0.642, -0.92], [-1.594, 2.599, -0.92], [-1.594, 0.642, -0.92], [-7.971, 2.599, -0.92], [-7.971, 0.642, -0.92], [-1.594, 0.002, 0.92], [-1.594, 3.239, 0.92], [-7.971, 0.002, 0.92], [-7.971, 3.239, 0.92], [-4.783, 0.002, 0.92], [-4.783, 3.239, 0.92], [-3.188, 2.599, 1.841], [-3.188, 0.642, 1.841], [0.0, 2.599, 1.841], [0.0, 0.642, 1.841], [-6.377, 2.599, 1.841], [-6.377, 0.642, 1.841], [0.0, 0.002, 3.682], [0.0, 3.239, 3.682], [-6.377, 0.002, 3.682], [-6.377, 3.239, 3.682], [-3.188, 0.002, 3.682], [-3.188, 3.239, 3.682], [-1.598, 2.599, 4.596], [-1.598, 0.644, 4.596], [-7.97, 2.598, 4.597], [-7.971, 0.642, 4.602], [-4.78, 2.598, 4.595], [-4.78, 0.643, 4.596], [-4.772, 5.197, 6.434], [-1.61, 5.198, 6.434], [-7.97, 5.195, 6.444], [-4.774, 3.242, 6.431], [-1.607, 3.242, 6.434], [-7.967, 3.237, 6.439], [-0.016, 0.645, 7.338], [-0.011, 2.598, 7.33], [-6.362, 0.642, 7.347], [-6.361, 2.597, 7.342], [-3.194, 2.601, 7.367], [-3.193, 0.644, 7.377], [-0.056, 5.194, 9.173], [-6.325, 5.189, 9.183], [-0.012, 3.247, 9.166], [-6.346, 3.238, 9.182], [-3.203, 3.257, 9.209], [-3.192, 5.209, 9.239], [-7.975, 0.643, 9.973], [-7.963, 2.581, 10.008], [-1.606, 2.623, 10.081], [-1.608, 0.655, 10.139], [-4.773, 2.604, 10.164], [-4.775, 0.653, 10.175], [-8.023, 5.249, 11.757], [-7.97, 3.197, 11.832], [-4.823, 3.293, 11.978], [-1.536, 2.76, 12.008], [-4.682, 0.137, 12.108], [-1.722, 0.708, 12.161], [-9.494, 2.762, 13.128], [-6.41, 3.292, 13.155], [-4.113, 2.065, 13.681], [-2.228, 3.967, 13.682], [-6.645, 0.67, 13.721], [-9.298, 0.297, 13.77], [-7.93, 2.908, 15.467], [-3.121, 0.35, 15.738], [-5.554, 4.225, 15.75], [-0.736, 1.639, 15.897], [-0.768, 4.223, 15.898], [-5.488, 1.644, 15.932], [-3.096, 2.934, 15.95], [-7.916, 0.301, 15.998], [-1.597, 0.345, 18.164], [-6.361, 2.949, 18.127], [-8.743, 4.237, 18.195], [-3.957, 1.644, 18.195], [-8.768, 1.651, 18.077], [-3.98, 4.255, 18.015], [-1.578, 2.938, 18.189], [-6.356, 0.334, 18.184], [-0.02, 2.942, 20.458], [-4.793, 0.34, 20.44], [-7.19, 1.645, 20.4], [-2.433, 4.241, 20.405], [-7.176, 4.236, 20.477], [-2.424, 1.639, 20.527], [-0.018, 0.349, 20.393], [-4.801, 2.945, 20.396]]}}], "notes_on_the_results": {"notes": ["the search could add or remove atoms at the chemical potentials given, as if from a reservoir, and the interface energy includes what that gained; had the two crystals been their only source, with pure elements left over, the same cells would give 2.70 J/m², or less if those elements reacted in turn"]}, "run_times": ["structure search with the learned potential PET-MAD (139 atoms): 1,251 s on 16 vCPUs (AMD EPYC).", "r²SCAN relaxation in our DFT code (139 atoms): 295 s on 16 vCPUs (AMD EPYC).", "r²SCAN single point in our DFT code (139 atoms): 707 s on 16 vCPUs (AMD EPYC)."]}